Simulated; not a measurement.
{"formula": "Y2TiVO6", "space_group": "P2_1/c", "property": "electric field gradients and quadrupole couplings", "method": {"name": "r²SCAN+U (U = 1.4 eV on Ti and 1 eV on V)", "program": "dft", "known_error": "In our tests on 74 crystals, none a known magnet or with a U, 83 quadrupole couplings lay typically 10% from the measured ones, but small ones can be far off, and in four salts with nearly degenerate d orbitals Fe's Mössbauer splittings were mostly 1.6 to 3 times too large."}, "notes": ["The gradients are for atoms at rest. Vzz is the tensor's principal value of largest size. A coupling is the size of eQVzz/h, for the isotope's tabulated quadrupole moment Q (Stone, IAEA, INDC(NDS)-0833, 2021). A site's number counts its element's sites in the structure's order.", "The gradients are those of the magnetic state, whose order, uneven filling of the orbitals or slight distortion can give a site a gradient or an asymmetry that the structure's symmetry forbids. Where it makes a site's atoms differ, the largest is given. An NQR line leaves out the hyperfine field of that order, which would split it.", "The remaining notes are on the crystal's structure and ground state.", "In our tests on oxides, the gap in r²SCAN with a U missed measured ones by 0.5 eV on average, and was about as often too wide as too narrow.", "r²SCAN+U can choose the wrong magnetic order, or give one to a crystal that really has none."], "caution": "The crystal's structure or ground state is in some doubt; see the notes after the results.", "structure": {"cell": {"a": 5.305, "b": 5.648, "c": 9.263, "beta": 124.21}, "sites": [["Y", "4e", 0.2714, 0.0692, 0.7518], ["Ti", "2a", 0, 0, 0], ["V", "2d", 0.5, 0, 0.5], ["O", "4e", 0.1234, 0.0469, 0.242], ["O", "4e", 0.2444, 0.7062, 0.0635], ["O", "4e", 0.3565, 0.1858, 0.0556]], "relaxed_in": "r²SCAN+U (U = 1.4 eV on Ti and 1 eV on V)", "starting_structure": "a calculated one from the Alexandria database"}, "values": {"sites": {"Y": {"Vzz_1e21_V_per_m2": -8.0, "asymmetry": 0.6}, "Ti": {"Vzz_1e21_V_per_m2": -1.34, "asymmetry": 0.78, "isotope": "49Ti", "quadrupole_coupling_size_MHz": 8.01, "highest_NQR_line_MHz": 1.61}, "V": {"Vzz_1e21_V_per_m2": -0.6, "asymmetry": 0.35, "Vzz_axis": "at 29° to its shortest bond (to O)", "isotope": "51V", "quadrupole_coupling_size_MHz": 0.76, "highest_NQR_line_MHz": 0.161}, "O1": {"Vzz_1e21_V_per_m2": 1.75, "asymmetry": 0.62, "isotope": "17O", "quadrupole_coupling_size_MHz": 1.08, "highest_NQR_line_MHz": 0.305}, "O2": {"Vzz_1e21_V_per_m2": -2.4, "asymmetry": 0.36, "isotope": "17O", "quadrupole_coupling_size_MHz": 1.49, "highest_NQR_line_MHz": 0.435}, "O3": {"Vzz_1e21_V_per_m2": -2.26, "asymmetry": 0.18, "isotope": "17O", "quadrupole_coupling_size_MHz": 1.4, "highest_NQR_line_MHz": 0.417}}}, "ground_state": {"method": "r²SCAN+U", "program": "dft", "energy_above_hull_meV_per_atom": 0, "magnetic_order": "antiferromagnetic"}, "notes_on_the_results": {"notes": ["By Löwdin's projections, V's d orbitals hold 3.56 electrons, and dxy + dx²−y² − (dxz + dyz)/2 − dz² is 0.00, with z along the axis of Vzz. These counts move charge from anions to cations, so they compare only between sites with like neighbours, and to about 0.03 electron. A positive imbalance makes Vzz more positive, but uneven p orbitals, which aren't counted, often outweigh it.", "The remaining notes are on the crystal's structure and ground state.", "The lowest calculated mixture of competing phases rests on the fitted energy of V, with which that metal's compounds are usually off by 0.1 eV for each of its atoms, and seldom by over 0.3. Alloys and other metal-rich compounds of V are left out in r²SCAN+U, and one of them might lower the mixture."]}, "run_times": {"this_property": ["r²SCAN+U single point with electric field gradients (20 atoms, 168 k-points, spin-polarised): 37 s on 16 vCPUs (AMD EPYC).", "r²SCAN+U single point (20 atoms, 168 k-points, spin-polarised): 32 s on 16 vCPUs (AMD EPYC).", "Together these used 18 vCPU-minutes."]}}